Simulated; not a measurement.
{"formula": "Ta3W", "space_group": "Fm-3m", "property": "Bader charges", "method": {"name": "r²SCAN, with Bader's analysis of the density", "program": "our DFT code", "known_error": "In our tests on over 100 crystals, our DFT code's and VASP's mean charges of an element differed by 0.01 e in the median, and by about 0.3 e at most, in perchlorates, where our DFT code's match a calculation with all the electrons."}, "notes": ["Sites are numbered by element in the order of the structure's list, and are given only where an element's atoms differ by 0.05 e or more.", "A Bader charge is not an oxidation state: in a salt it's usually smaller, and in an alloy it also counts how the atoms share the space.", "Our own script averages the atoms' charges, and gives any maximum of the density on a bond between two like atoms of a non-metal or metalloid to those atoms.", "Electrons between the atoms, as in an electride, count as an atom's unless the density has a maximum there.", "The values leave out spin–orbit coupling."], "caution": "The crystal's structure or ground state is in some doubt; see the notes after the results.", "values": {"mean_charges_e": {"Ta": 0.31, "W": -0.93}, "charges_of_unlike_sites_e": {"Ta1": 0.16, "Ta2": 0.38}, "mean_basin_volumes_Å3": {"Ta": 16.4, "W": 20.3}}, "structure": {"cell": {"a": 6.526}, "sites": [["Ta", "4a", 0, 0, 0], ["Ta", "8c", 0.25, 0.25, 0.25], ["W", "4b", 0.5, 0.5, 0.5]], "relaxed_in": "r²SCAN", "starting_structure": "an ordered model of a disordered alloy, made by putting other elements into a structure from the Materials Project or the Crystallography Open Database and relaxing it with the learned potential PET-OMat"}, "ground_state": {"method": "r²SCAN", "program": "our DFT code", "energy_above_hull_meV_per_atom": 24, "magnetic_order": "none"}, "notes_on_the_results": {"notes": ["The remaining notes are on the crystal's structure and ground state.", "The crystal lies 24 meV per atom above another structure of this formula, one from Alexandria in space group Immm."]}, "run_times": {"this_property": ["Our DFT code, r²SCAN single point with Bader charges (4 atoms, 15×15×15 k-mesh): 15 s on 4 vCPUs (AMD EPYC)."]}}